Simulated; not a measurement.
{"formula": "BiMgIn2O6", "space_group": "R3", "property": "electric field gradients and quadrupole couplings", "method": {"name": "r²SCAN", "program": "dft", "known_error": "In our tests on 74 crystals, none a known magnet or with a U, 83 quadrupole couplings lay typically 10% from the measured ones, but small ones can be far off, and in four salts with nearly degenerate d orbitals Fe's Mössbauer splittings were mostly 1.6 to 3 times too large."}, "notes": ["The gradients are for atoms at rest. Vzz is the tensor's principal value of largest size. A coupling is the size of eQVzz/h, for the isotope's tabulated quadrupole moment Q (Stone, IAEA, INDC(NDS)-0833, 2021, and for Bi arXiv:2503.19488). A site's number counts its element's sites in the structure's order. The gradients are calculated with harder PAW data than usual, which can change the gradients at elements other than Bi by about a tenth.", "Spin–orbit coupling is left out, which can move the gradients at and beside Bi and In. In our tests it moved some heavy elements' by next to nothing, and Bi's in Bi₂Se₃ by over half.", "The gradients are those of the magnetic state, whose order, uneven filling of the orbitals or slight distortion can give a site a gradient or an asymmetry that the structure's symmetry forbids. Where it makes a site's atoms differ, the largest is given. An NQR line leaves out the hyperfine field of that order, which would split it.", "The remaining notes are on the crystal's structure and ground state.", "The gap of an oxide of Zn, Cd, In or tetravalent Sn in r²SCAN is often half the real one.", "r²SCAN can choose the wrong magnetic order, or give one to a crystal that really has none."], "caution": "The crystal's structure or ground state is in some doubt; see the notes after the results.", "values": {"sites": {"Bi": {"Vzz_1e21_V_per_m2": 7.69, "asymmetry": 0.0, "Vzz_axis": "along c", "isotope": "209Bi", "quadrupole_coupling_size_MHz": 78.4, "highest_NQR_line_MHz": 13.1}, "Mg": {"Vzz_1e21_V_per_m2": 0.45, "asymmetry": 0.0, "isotope": "25Mg", "quadrupole_coupling_size_MHz": 2.18, "highest_NQR_line_MHz": 0.655}, "In1": {"Vzz_1e21_V_per_m2": 5.84, "asymmetry": 0.0, "isotope": "115In", "quadrupole_coupling_size_MHz": 109, "highest_NQR_line_MHz": 18.2}, "In2": {"Vzz_1e21_V_per_m2": 4.53, "asymmetry": 0.0, "isotope": "115In", "quadrupole_coupling_size_MHz": 84.5, "highest_NQR_line_MHz": 14.1}, "O1": {"Vzz_1e21_V_per_m2": -6.19, "asymmetry": 0.72, "isotope": "17O", "quadrupole_coupling_size_MHz": 3.83, "highest_NQR_line_MHz": 1.06}, "O2": {"Vzz_1e21_V_per_m2": -4.53, "asymmetry": 0.26, "isotope": "17O", "quadrupole_coupling_size_MHz": 2.8, "highest_NQR_line_MHz": 0.83}}}, "structure": {"cell": {"a": 5.525, "c": 14.548}, "sites": [["Bi", "3a", 0, 0, 0], ["Mg", "3a", 0, 0, 0.4959], ["In", "3a", 0, 0, 0.2808], ["In", "3a", 0, 0, 0.7862], ["O", "9b", 0.0132, 0.2927, 0.392], ["O", "9b", 0.0357, 0.6729, 0.5567]], "relaxed_in": "r²SCAN", "starting_structure": "a calculated one from the Alexandria database"}, "ground_state": {"method": "r²SCAN", "program": "dft", "energy_above_hull_meV_per_atom": 82, "magnetic_order": "antiferromagnetic"}, "notes_on_the_results": {"notes": ["By Löwdin's projections, Bi's p orbital along the axis of Vzz holds 0.55 electrons, and the two across it 0.54 each on average. These counts move charge from anions to cations, so they compare only between sites with like neighbours, and to about 0.03 electron. In our tests an imbalance of under 0.2 electron followed the gradient poorly.", "The remaining notes are on the crystal's structure and ground state.", "By the formula's charges, its Bi has a partly filled s shell, so in the real crystal those ions may split into two valences, and have no moments. In our tests the lowest forms of BaBiO₃, SrBiO₃ and BiO₂ had two Bi sites and no moments."]}, "run_times": {"this_property": ["r²SCAN single point with electric field gradients (20 atoms, 392 k-points, spin-polarised, 800 eV cutoff): 88 s on 16 vCPUs (AMD EPYC).", "r²SCAN single point (20 atoms, 392 k-points, spin-polarised): 70 s on 16 vCPUs (AMD EPYC).", "Together these used 42 vCPU-minutes."]}}